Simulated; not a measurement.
{"formula": "SrLaIn", "space_group": "Pnma", "property": "relaxed structure and formation energy", "method": {"name": "r²SCAN", "program": "dft", "known_error": "On alloys and other crystals with few anions or none in our tests, it missed measured formation enthalpies by 0.05 eV per atom and volumes by 1.5% on average. Its competing phases and elements may have used any of our builds. Put on one zero, their energies agreed within 0.13 meV per atom in nine of ten, but about one magnetic run in fifty ended in another state."}, "notes": ["A learned potential took the relaxation's first steps, and DFT finished it. No distortion of lower symmetry was looked for, except any that an order of spins or orbitals brings, so the crystal may be unstable against one.", "The hull is built from a list of measured and predicted phases of these elements, in the same method. Most of those were relaxed by a learned potential and then loosely by DFT, which in a few left the potential's cell as it was.", "The formation energy is relative to fcc Sr (ferromagnetic in r²SCAN, unlike the real metal; the moments lower that metal by about 8 meV per Sr atom), double hcp La and tetragonal In.", "Our list of phases has no other structure of this formula, so none was compared."], "caution": "Some of these results are doubtful; see the notes after them.", "structure": {"cell": {"a": 7.474, "b": 5.685, "c": 9.879}, "sites": [["Sr", "4c", 0.0048, 0.25, 0.2276], ["La", "4c", 0.2216, 0.25, 0.5831], ["In", "4c", 0.2553, 0.25, 0.9148]], "relaxed_in": "r²SCAN", "before_relaxation": {"source": "a calculated one from the Open Quantum Materials Database", "space_group": "Pnma", "cell": {"a": 7.355, "b": 5.701, "c": 9.889}, "sites": [["Sr", "4c", 0.0026, 0.25, 0.2375], ["La", "4c", 0.2342, 0.25, 0.5832], ["In", "4c", 0.2512, 0.25, 0.916]]}}, "values": {"formation_energy_eV_per_atom": -0.501, "energy_above_hull_meV_per_atom": 0, "cohesive_energy_eV_per_atom": 3.21, "band_gap_eV": 0.0, "states_at_fermi_level_per_eV_per_atom": 0.1, "unenhanced_sommerfeld_coefficient_mJ_per_K2_per_mol_of_atoms": 0.22, "density_g_per_cm3": 5.4, "volume_Å3_per_atom": 34.98, "magnetic_order": "none", "dimensions_of_bonding": 3, "is_polar": false, "nearest_neighbours_Å": {"La–In": 3.29, "Sr–In": 3.61}, "neighbours": {"Sr": "6 In at 3.61 to 3.99 Å, 6 La at 3.73 to 3.87 Å and 2 Sr at 3.76 Å", "La": "5 In (4 at 3.29 to 3.49 and 1 at 3.99 Å) and 6 Sr at 3.73 to 3.87 Å", "In": "5 La (4 at 3.29 to 3.49 and 1 at 3.99 Å) and 6 Sr at 3.61 to 3.99 Å"}, "lowest_mixture_of_other_formulas": [{"formula": "La5In3", "space_group": "I4/mcm", "share_of_atoms": 0.524, "formation_energy_eV_per_atom": -0.547, "structure_is_by_analogy": true}, {"formula": "Sr28In11", "space_group": "Imm2", "share_of_atoms": 0.464, "formation_energy_eV_per_atom": -0.388, "structure_is_from": "the Materials Project"}, {"formula": "LaIn", "space_group": "I4/mmm", "share_of_atoms": 0.012, "formation_energy_eV_per_atom": -0.66, "structure_is_from": "our own calculations"}], "energy_above_that_mixture_meV_per_atom": -26}, "notes_on_the_results": {"notes": ["The states at the Fermi level are averaged over about 0.1 eV. Its bands overlap so little that this average may be what gives it most of them, so they and the Sommerfeld coefficient are only rough.", "The relaxed crystal is itself among the listed phases, one from OQMD.", "No lower state came from starting with parallel spins.", "It has no gap, as the valence and conduction bands overlap, by at least 0.08 eV.", "Its bands, in r²SCAN, touch or overlap only slightly, and that functional can close a real gap."]}, "run_times": {"relaxation_and_ground_state": ["The learned potential PET-MAD, first guess at the structure, which DFT may not use (12 atoms): 12 s on 4 vCPUs (Intel Xeon).", "r²SCAN single point, 3 runs (12 atoms, spin-polarised): from 17 s (24 k-points) to 28 s (72 k-points, light settings) on 4 vCPUs (Intel Xeon 6975P-C), summing to 67 s.", "r²SCAN single point (12 atoms, 72 k-points, light settings): 4 s on 16 vCPUs (AMD EPYC).", "r²SCAN single point (12 atoms, 224 k-points): 3 s on one H100 GPU.", "r²SCAN relaxation (12 atoms, 96 k-points, 6 steps): 36 s on 4 vCPUs (Intel Xeon 6975P-C).", "r²SCAN relaxation (12 atoms, 90 k-points, 6 steps): 17 s on 16 vCPUs (AMD EPYC).", "r²SCAN single point with band energies, 3 runs (12 atoms, 120 k-points): from 34 s (bands at 127 k-points) to 63 s (bands at 50 k-points) on 4 vCPUs, summing to 2.4 min.", "Together these used 23 vCPU-minutes and 3 s of an H100."]}}